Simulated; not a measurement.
{"formula": "GeVI4", "space_group": "C2/m", "property": "Bader charges", "method": {"name": "r²SCAN+U+rVV10 (U = 1 eV on V), with Bader's analysis of the density", "program": "our DFT code", "known_error": "In our tests on over 100 crystals, our DFT code's and VASP's mean charges of an element differed by 0.01 e in the median, and by about 0.3 e at most, in perchlorates, where our DFT code's match a calculation with all the electrons."}, "notes": ["Sites are numbered by element in the order of the structure's list, and are given only where an element's atoms differ by 0.05 e or more.", "A Bader charge is not an oxidation state: in a salt it's usually smaller, and in an alloy it also counts how the atoms share the space.", "Our own script averages the atoms' charges, and gives any maximum of the density on a bond between two like atoms of a non-metal or metalloid to those atoms.", "The values leave out spin–orbit coupling.", "The remaining notes are on the crystal's structure and ground state.", "In our tests on five chlorides and bromides, the gap in r²SCAN with a U was up to 1.5 eV too narrow.", "r²SCAN+U+rVV10 can choose the wrong magnetic order, or give one to a crystal that really has none."], "structure": {"cell": {"a": 15.409, "b": 4.157, "c": 7.236, "beta": 117.81}, "sites": [["Ge", "2a", 0, 0, 0], ["V", "2d", 0, 0.5, 0.5], ["I", "4i", 0.1209, 0, 0.7764], ["I", "4i", 0.3754, 0, 0.6974]], "relaxed_in": "r²SCAN+U+rVV10 (U = 1 eV on V)", "starting_structure": "a calculated one from the Alexandria database"}, "values": {"mean_charges_e": {"Ge": 0.75, "V": 1.22, "I": -0.49}, "charges_of_unlike_sites_e": {"I1": -0.53, "I2": -0.45}, "mean_basin_volumes_Å3": {"Ge": 18.8, "V": 13.6, "I": 43.1}}, "ground_state": {"method": "r²SCAN+U+rVV10", "program": "our DFT code", "energy_above_hull_meV_per_atom": 7, "magnetic_order": "ferromagnetic"}, "run_times": {"this_property": ["Our DFT code, r²SCAN+U+rVV10 single point with Bader charges (6 atoms, 240 k-points, spin-polarised): 30 s on 16 vCPUs (Intel Xeon)."]}}